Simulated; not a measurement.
{"formula": "FrGaCr2O8", "space_group": "P-3", "property": "electric field gradients and quadrupole couplings", "method": {"name": "r²SCAN+U (U = 1 eV on Cr)", "program": "dft", "known_error": "In our tests on 74 crystals, none a known magnet or with a U, 83 quadrupole couplings lay typically 10% from the measured ones, but small ones can be far off, and in four salts with nearly degenerate d orbitals Fe's Mössbauer splittings were mostly 1.6 to 3 times too large."}, "notes": ["The gradients are for atoms at rest. Vzz is the tensor's principal value of largest size. A coupling is the size of eQVzz/h, for the isotope's tabulated quadrupole moment Q (Stone, IAEA, INDC(NDS)-0833, 2021). A site's number counts its element's sites in the structure's order.", "We haven't compared a gradient at Fr with measurement, so the known error doesn't cover it.", "The values leave out spin–orbit coupling.", "The remaining notes are on the crystal's structure and ground state.", "Nearly all the compounds of Fr from which the hull is built are copies of like elements' compounds, so a missing competing phase is likelier than usual.", "In our tests on oxides, the gap in r²SCAN with a U missed measured ones by 0.5 eV on average, and was about as often too wide as too narrow."], "values": {"sites": {"Fr": {"Vzz_1e21_V_per_m2": 6.12, "asymmetry": 0.0}, "Ga": {"Vzz_1e21_V_per_m2": -0.116, "asymmetry": 0.0, "Vzz_axis": "along c", "isotope": "69Ga", "quadrupole_coupling_size_MHz": 0.478, "highest_NQR_line_MHz": 0.239}, "Cr": {"Vzz_1e21_V_per_m2": -0.041, "asymmetry": 0.0, "isotope": "53Cr", "quadrupole_coupling_size_MHz": 0.147, "highest_NQR_line_MHz": 0.074}, "O1": {"Vzz_1e21_V_per_m2": 3.25, "asymmetry": 0.0, "isotope": "17O", "quadrupole_coupling_size_MHz": 2.01, "highest_NQR_line_MHz": 0.603}, "O2": {"Vzz_1e21_V_per_m2": 5.85, "asymmetry": 0.42, "isotope": "17O", "quadrupole_coupling_size_MHz": 3.62, "highest_NQR_line_MHz": 1.05}}}, "structure": {"cell": {"a": 5.233, "c": 8.508}, "sites": [["Fr", "1a", 0, 0, 0], ["Ga", "1b", 0, 0, 0.5], ["Cr", "2d", "1/3", "2/3", 0.3053], ["O", "2d", "1/3", "2/3", 0.1168], ["O", "6g", 0.0809, 0.3345, 0.3649]], "relaxed_in": "r²SCAN+U (U = 1 eV on Cr)", "starting_structure": "a guess, made by putting other elements into another crystal's structure, with its cell estimated from like compounds, by learned potentials and a fit to DFT's volumes"}, "ground_state": {"method": "r²SCAN+U", "program": "dft", "energy_above_hull_meV_per_atom": 0, "magnetic_order": "none"}, "notes_on_the_results": {"notes": ["By Löwdin's projections, Ga's p orbital along the axis of Vzz holds 0.44 electrons, and the two across it 0.42 each on average. These counts move charge from anions to cations, so they compare only between sites with like neighbours, and to about 0.03 electron. In our tests an imbalance of under 0.2 electron followed the gradient poorly."]}, "run_times": {"this_property": ["r²SCAN+U single point with electric field gradients (12 atoms, 192 k-points): 43 s on 4 vCPUs (Intel Xeon).", "r²SCAN+U single point (12 atoms, 192 k-points): 35 s on 4 vCPUs (Intel Xeon).", "Together these used 5.2 vCPU-minutes."]}}